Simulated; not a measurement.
{"material": "amorphous SiO₂/largely crystalline HfO₂ with an oxide layer of 75% W and 25% Yb", "family": "dipole layers between amorphous silica and largely crystalline hafnia", "design": {"dopant": "W", "codopant": "Yb", "share": 25}, "added_cations_1e14_per_cm2": {"W": 5.44, "Yb": 1.81}, "method": "Learned potentials made this structure. NEP89 quenched the two films, and PET-MAD relaxed them, and then, with every mass set to 25 u, melted the middle of the stack at 5000 K, held it at 3200 K for 4.5 ps, cooled it to 1400 K in 9 ps and then to 100 K, and relaxed it. r²SCAN in VASP at 420 eV (PAW, Γ point, dipole correction) then relaxed it for up to 12 steps, towards 0.12 eV/Å. Atoms tagged 0 stayed where the potentials put them, and those tagged 2 moved as one body. A threshold shift is the vacuum step of a blank, which is the same stack with a layer of HfO₂, less this stack's. The learned potential is poor for open 4f shells, so it melted Lu in place of Yb, and only the DFT relaxation tells the two apart. There Yb is trivalent, with its 4f electrons held in the core, so their levels are left out of the gap. Our DFT code has no PAW file of Eu, Gd or Yb with 4f in the core, so VASP calculated these cells. The undoped ones are our DFT code's.", "check_against_measurements": "This method missed its check: for six elements, differences between mean shifts were 0.32 V off, where 0.25 was allowed and predicting no change gives 0.44. That supports a large change's direction, and not its size. The other quantities are unchecked. No measured shift was compared for W. No measured shift was compared for Yb.", "limits": "There is no silicon channel, gate metal or fixed charge, and the layer was put at the interface by hand. The potentials have no explicit long-range electrostatics. PET-MAD's energies favour large dipoles more than r²SCAN's do, so it probably exaggerates differences between layers. The slab's free faces can set its gap. The melt's height is fixed by an assumed volume for each oxide, which the added thickness mostly repeats.", "note": "This is one small glass. Its step scatters from glass to glass by 0.6 to 1.2 V, depending on the layer, so only the mean of many is a prediction. A state's shares are of its weight inside VASP's PAW spheres, and another division would give other shares.", "zero_of_the_shifts": "The blank only adds HfO₂ to HfO₂, which should shift nothing, yet its vacuum step lies 0.26 ± 0.05 V from that of the stack with no layer, for an unknown cause. So the zero of these shifts is unsure by about that much, and those from the blank were mostly more negative than the measured ones. This layer's mean shift is negative from the blank and positive from the stack with no layer, so the calculation doesn't show which way it moves a threshold.", "threshold_shift_of_all_cells_V": {"mean": -0.183, "standard_error": 0.09, "cells": 126, "mean_from_the_stack_with_no_layer": 0.083}, "r2SCAN": {"vacuum_step_hafnia_less_silica_eV": -2.158, "slab_gap_eV": 3.283, "highest_filled_state_shares": {"O": 0.94, "Si": 0.01, "Hf": 0.0, "Yb": 0.05, "W": 0.0}, "lowest_empty_state_shares": {"O": 0.21, "Si": 0.0, "Hf": 0.09, "Yb": 0.01, "W": 0.69}, "threshold_shift_V": 0.513, "largest_force_left_eV_per_angstrom": 0.257, "dopants": {"W": {"effective_coordination_number": 4.33, "oxygen_bond_angstrom": 1.827, "share_of_its_oxygens_on_Si": 0.15, "share_of_its_oxygens_on_Hf": 0.58}, "Yb": {"effective_coordination_number": 4.87, "oxygen_bond_angstrom": 2.155, "share_of_its_oxygens_on_Si": 0.62, "share_of_its_oxygens_on_Hf": 0.0}}, "Si_O_Si_bridges": 44, "oxygens_on_one_Si": 8, "O_O_bonds": 0}, "structure_from_the_learned_potentials": {"cell_angstrom": [10.5, 10.5, 30.0], "elements": "O Si Si O O Si Si O O Si O O Si O O O O O Si O O O O O O O O O Si O O Si O O O Si Si O O O Si O O O Si O O Si O O Si Si Si O Si O O O O Si O O Si Si Si O Si Si O O O O O O Hf O Hf Hf O O O O Hf Hf O Hf O O O O O O Hf Hf O O Hf Hf O O Hf O O Hf Hf O O O O Hf Hf O O Hf O O Hf O O O O O Hf O O Hf O Hf O Hf O O O O Hf O O O Hf O O O O Hf Yb O O O O O O W O O O O O O O Yb W O O W O O O W O W O O W", "tags": "01110100000101101000111101010101000000001111011110100011100101011101100111221122212122111222121122112212222111121121112212121211122222121122112111111111111111111111111111111", "positions_angstrom": [[0.079, 10.281, 7.505], [7.061, 2.919, 11.594], [7.008, 5.623, 10.658], [0.951, 3.556, 9.647], [1.404, 2.57, 7.301], [6.491, 3.24, 8.91], [5.028, 10.358, 6.869], [2.867, 2.865, 5.191], [10.083, 4.404, 7.524], [9.795, 4.608, 5.913], [2.537, 8.238, 8.273], [6.693, 9.348, 10.614], [1.362, 2.436, 5.679], [9.068, 8.945, 11.553], [4.565, 0.436, 10.784], [9.0, 10.304, 5.346], [7.554, 4.48, 11.698], [5.268, 10.115, 8.448], [1.043, 3.939, 8.101], [8.203, 4.44, 5.562], [8.658, 9.087, 8.927], [5.677, 6.261, 11.316], [2.387, 3.943, 14.857], [0.71, 8.794, 10.072], [4.459, 1.349, 6.565], [0.607, 2.426, 12.095], [0.972, 0.906, 5.289], [4.436, 8.271, 10.128], [0.024, 10.211, 5.867], [1.531, 4.708, 11.914], [4.045, 9.175, 6.336], [4.48, 2.062, 10.713], [6.815, 3.069, 7.345], [0.403, 8.743, 5.346], [2.076, 5.134, 7.706], [9.358, 0.05, 8.557], [3.682, 5.298, 7.928], [0.218, 3.483, 5.152], [10.279, 6.094, 5.463], [7.656, 1.917, 5.226], [4.307, 6.741, 10.633], [0.584, 7.224, 12.23], [7.427, 2.5, 10.042], [2.985, 2.581, 10.993], [0.621, 7.326, 6.086], [3.955, 5.608, 9.498], [5.456, 2.764, 11.816], [5.224, 9.675, 9.998], [7.959, 6.9, 10.323], [2.228, 7.192, 5.875], [0.226, 8.702, 11.645], [4.264, 2.882, 6.037], [7.805, 0.562, 6.091], [8.265, 0.832, 7.636], [1.542, 3.287, 11.108], [5.028, 2.595, 9.276], [6.639, 4.833, 9.271], [6.435, 10.212, 6.087], [4.238, 3.925, 7.294], [1.612, 6.247, 11.453], [4.31, 6.599, 7.174], [1.27, 6.37, 9.863], [3.308, 7.849, 6.884], [2.643, 5.036, 15.932], [1.149, 7.722, 8.947], [9.752, 0.826, 9.87], [7.058, 3.302, 5.774], [8.064, 8.531, 10.317], [3.124, 6.74, 11.722], [5.545, 3.432, 5.157], [0.199, 7.421, 7.671], [7.762, 1.836, 12.58], [9.696, 7.261, 21.092], [3.649, 6.237, 15.442], [4.361, 3.813, 23.322], [0.479, 3.816, 24.796], [6.021, 9.248, 20.776], [6.512, 9.376, 16.574], [5.776, 5.568, 22.839], [3.247, 5.563, 23.034], [2.921, 0.312, 24.844], [5.017, 6.297, 18.833], [7.025, 2.062, 24.422], [0.916, 5.413, 20.796], [8.498, 5.564, 23.034], [7.026, 9.062, 24.422], [6.977, 2.702, 19.268], [4.719, 9.122, 19.255], [4.892, 8.232, 16.695], [8.17, 7.312, 24.846], [5.73, 3.816, 24.794], [5.774, 2.066, 22.837], [0.376, 2.097, 20.711], [1.776, 9.061, 24.424], [10.117, 3.806, 15.688], [7.665, 8.052, 17.542], [1.776, 5.562, 24.424], [4.362, 7.314, 23.323], [1.211, 3.567, 17.985], [4.678, 7.343, 21.242], [1.775, 2.062, 24.422], [0.48, 0.316, 24.795], [5.004, 3.952, 21.067], [9.613, 3.813, 23.322], [9.612, 7.315, 23.322], [0.479, 7.318, 24.798], [0.525, 2.067, 22.838], [4.411, 2.156, 19.167], [7.146, 7.706, 20.372], [3.266, 7.512, 19.718], [5.968, 5.749, 20.639], [3.248, 9.062, 23.034], [9.582, 1.336, 19.142], [2.917, 3.56, 19.134], [8.171, 0.312, 24.845], [1.912, 1.569, 19.447], [8.648, 6.936, 19.191], [7.615, 5.327, 19.74], [2.92, 7.31, 24.847], [3.247, 2.065, 23.033], [1.741, 7.321, 21.06], [8.497, 9.064, 23.034], [0.427, 8.883, 20.672], [2.922, 3.812, 24.848], [0.002, 5.7, 19.016], [9.611, 0.314, 23.321], [7.016, 0.43, 20.739], [5.746, 2.017, 20.724], [1.871, 3.56, 20.888], [4.361, 0.314, 23.321], [5.729, 0.317, 24.795], [0.527, 5.568, 22.84], [8.498, 2.064, 23.032], [5.729, 7.316, 24.798], [0.824, 7.637, 17.136], [0.526, 9.066, 22.838], [0.685, 9.952, 12.48], [6.321, 5.98, 16.372], [7.026, 5.562, 24.424], [5.776, 9.066, 22.839], [4.427, 0.409, 21.146], [2.741, 5.482, 19.764], [8.172, 3.812, 24.846], [3.469, 0.301, 19.207], [0.826, 2.766, 14.231], [6.682, 0.443, 15.133], [1.678, 9.057, 16.015], [10.207, 0.222, 21.249], [4.035, 9.835, 14.455], [8.942, 3.555, 18.076], [8.426, 5.892, 14.389], [4.754, 6.442, 16.964], [8.468, 1.758, 16.469], [3.585, 4.665, 17.272], [9.583, 1.427, 14.177], [3.76, 0.298, 17.161], [2.156, 9.368, 19.734], [1.969, 1.202, 15.021], [10.284, 8.366, 18.727], [9.701, 0.833, 11.922], [7.823, 1.766, 14.665], [9.898, 3.804, 21.188], [9.904, 7.912, 15.586], [8.332, 7.046, 15.634], [1.21, 5.738, 16.417], [7.099, 3.311, 14.728], [9.109, 6.059, 17.171], [8.11, 1.735, 18.278], [2.696, 7.375, 17.812], [2.888, 10.326, 15.624], [7.2, 8.338, 14.999], [7.061, 0.264, 17.982], [10.255, 4.458, 17.331]]}, "structure_after_r2SCAN": {"cell_angstrom": [10.5, 10.5, 30.0], "elements": "O Si Si O O Si Si O O Si O O Si O O O O O Si O O O O O O O O O Si O O Si O O O Si Si O O O Si O O O Si O O Si O O Si Si Si O Si O O O O Si O O Si Si Si O Si Si O O O O O O Hf O Hf Hf O O O O Hf Hf O Hf O O O O O O Hf Hf O O Hf Hf O O Hf O O Hf Hf O O O O Hf Hf O O Hf O O Hf O O O O O Hf O O Hf O Hf O Hf O O O O Hf O O O Hf O O O O Hf Yb O O O O O O W O O O O O O O Yb W O O W O O O W O W O O W", "tags": "01110100000101101000111101010101000000001111011110100011100101011101100111221122212122111222121122112212222111121121112212121211122222121122112111111111111111111111111111111", "positions_angstrom": [[0.079, 10.281, 7.505], [7.138, 2.958, 11.576], [7.043, 5.643, 10.636], [0.985, 3.571, 9.648], [1.404, 2.57, 7.301], [6.534, 3.247, 8.906], [5.028, 10.358, 6.869], [2.867, 2.865, 5.191], [10.083, 4.404, 7.524], [9.795, 4.608, 5.913], [2.537, 8.238, 8.273], [6.706, 9.36, 10.606], [1.362, 2.436, 5.679], [9.087, 8.943, 11.562], [4.576, 0.445, 10.789], [9.0, 10.304, 5.346], [7.628, 4.516, 11.668], [5.268, 10.115, 8.448], [1.043, 3.939, 8.101], [8.203, 4.44, 5.562], [8.671, 9.088, 8.924], [5.705, 6.25, 11.306], [2.629, 4.398, 14.832], [0.728, 8.777, 10.089], [4.459, 1.349, 6.565], [0.738, 2.417, 12.066], [0.972, 0.906, 5.289], [4.447, 8.275, 10.14], [0.024, 10.211, 5.867], [1.535, 4.703, 11.95], [4.045, 9.175, 6.336], [4.551, 2.067, 10.713], [6.815, 3.069, 7.345], [0.403, 8.743, 5.346], [2.076, 5.134, 7.706], [9.358, 0.05, 8.557], [3.682, 5.298, 7.928], [0.218, 3.483, 5.152], [10.279, 6.094, 5.463], [7.656, 1.917, 5.226], [4.334, 6.738, 10.629], [0.622, 7.237, 12.253], [7.491, 2.522, 10.031], [3.085, 2.668, 10.977], [0.621, 7.326, 6.086], [3.96, 5.607, 9.498], [5.542, 2.761, 11.806], [5.234, 9.681, 9.998], [7.975, 6.924, 10.298], [2.228, 7.192, 5.875], [0.238, 8.711, 11.66], [4.264, 2.882, 6.037], [7.805, 0.562, 6.091], [8.265, 0.832, 7.636], [1.619, 3.293, 11.075], [5.086, 2.578, 9.27], [6.671, 4.843, 9.255], [6.435, 10.212, 6.087], [4.238, 3.925, 7.294], [1.634, 6.262, 11.462], [4.31, 6.599, 7.174], [1.282, 6.359, 9.875], [3.308, 7.849, 6.884], [2.918, 5.516, 15.876], [1.153, 7.716, 8.949], [9.755, 0.801, 9.898], [7.058, 3.302, 5.774], [8.081, 8.553, 10.322], [3.156, 6.715, 11.731], [5.545, 3.432, 5.157], [0.199, 7.421, 7.671], [7.876, 1.94, 12.604], [10.074, 7.86, 21.018], [3.921, 6.716, 15.363], [4.764, 4.416, 23.225], [0.882, 4.419, 24.699], [6.388, 9.849, 20.675], [6.799, 9.854, 16.602], [6.18, 6.171, 22.742], [3.65, 6.166, 22.937], [3.324, 0.915, 24.748], [5.362, 6.855, 18.759], [7.428, 2.665, 24.325], [1.275, 6.01, 20.707], [8.902, 6.166, 22.937], [7.429, 9.665, 24.326], [7.296, 3.297, 19.203], [5.114, 9.721, 19.126], [5.159, 8.752, 16.588], [8.574, 7.914, 24.749], [6.133, 4.419, 24.697], [6.177, 2.669, 22.74], [0.729, 2.69, 20.611], [2.179, 9.664, 24.327], [10.416, 4.26, 15.706], [7.973, 8.547, 17.549], [2.179, 6.165, 24.328], [4.766, 7.916, 23.226], [1.569, 4.121, 18.007], [5.046, 7.961, 21.148], [2.179, 2.665, 24.325], [0.883, 0.919, 24.699], [5.349, 4.538, 20.992], [10.016, 4.416, 23.225], [10.015, 7.918, 23.226], [0.882, 7.92, 24.701], [0.928, 2.67, 22.742], [4.766, 2.719, 19.09], [7.506, 8.291, 20.325], [3.626, 8.084, 19.643], [6.32, 6.348, 20.556], [3.651, 9.665, 22.937], [9.977, 1.824, 19.048], [3.288, 4.137, 19.104], [8.574, 0.915, 24.748], [2.3, 2.132, 19.44], [8.985, 7.511, 19.135], [7.978, 5.907, 19.718], [3.324, 7.913, 24.75], [3.65, 2.668, 22.936], [2.1, 7.918, 20.964], [8.901, 9.667, 22.937], [0.8, 9.477, 20.574], [3.325, 4.415, 24.751], [0.387, 6.346, 18.908], [10.014, 0.917, 23.224], [7.388, 1.038, 20.626], [6.086, 2.605, 20.644], [2.215, 4.16, 20.821], [4.764, 0.917, 23.224], [6.132, 0.92, 24.698], [0.93, 6.17, 22.743], [8.901, 2.667, 22.935], [6.132, 7.919, 24.701], [1.158, 8.151, 17.117], [0.929, 9.669, 22.741], [0.698, 9.954, 12.509], [6.608, 6.504, 16.272], [7.429, 6.165, 24.327], [6.179, 9.669, 22.742], [4.814, 0.971, 21.059], [3.104, 6.066, 19.725], [8.575, 4.415, 24.75], [3.824, 0.876, 19.103], [1.025, 3.299, 14.092], [6.88, 0.923, 15.229], [1.943, 9.62, 16.036], [10.604, 0.817, 21.178], [4.264, 10.32, 14.37], [9.368, 4.047, 18.193], [8.714, 6.408, 14.322], [5.03, 6.965, 16.878], [8.608, 2.433, 16.478], [3.886, 5.184, 17.219], [9.78, 1.921, 14.204], [4.004, 0.901, 17.066], [2.531, 9.932, 19.626], [2.192, 1.721, 14.834], [10.616, 8.953, 18.665], [9.796, 0.9, 11.964], [8.007, 2.226, 14.651], [10.268, 4.405, 21.101], [10.227, 8.352, 15.604], [8.622, 7.516, 15.622], [1.509, 6.251, 16.376], [7.254, 3.766, 14.518], [9.307, 6.48, 17.149], [8.425, 2.238, 18.286], [3.044, 7.882, 17.753], [3.13, 10.882, 15.531], [7.536, 8.877, 15.017], [7.421, 0.736, 17.967], [10.582, 4.975, 17.328]]}, "run_times": ["melt and quench of 2 cells with the learned potential PET-MAD, 64 runs (173 atoms): 2,274 to 6,916 s each on 4 vCPUs (AMD EPYC, Intel Xeon).", "r²SCAN relaxation in VASP, 128 runs (173 atoms): 1,358 to 14,206 s each on 16 vCPUs (AMD EPYC, Intel Xeon).", "HSE06 single point in VASP, 4 runs (173 atoms): 2,264 to 3,886 s each on 16 vCPUs (AMD EPYC, Intel Xeon)."]}